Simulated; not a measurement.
{"formula": "Ba2PuO2(AsO4)2", "space_group": "C2/m", "property": "effective masses", "method": {"name": "r²SCAN without spin–orbit coupling or phonons, as the bare bands' conductivity masses, averaged over each edge's carriers at 300 K", "program": "The DFT code and BoltzTraP2 26.3.1"}, "notes": ["A carrier's mass is the harmonic mean over directions.", "The distance to the next band is the least at one k-point, among the states within 0.1 eV of the edge.", "A density-of-states mass is that of one band with both spins which would hold as many carriers.", "The moments are held in their order, which a real crystal may have lost at 300 K. Another order, even of nearly the same energy, can halve or double a heavy mass.", "Values are capped at 50 mₑ. A heavier mass is only rough, and the interpolation's noise can make it far too light.", "In reality an actinide's 5f bands are much changed by spin–orbit coupling and by correlation, which are left out, so the figures for any edge that is made of them are only a rough guide.", "Coordinates of k are in the reciprocal axes of the conventional cell.", "The remaining notes are on the crystal's structure and ground state.", "A partly filled 5f shell has several states in r²SCAN, and a calculation can end in one that is up to 0.1 eV per atom above the lowest, with another gap and another ranking of the magnetic orders.", "r²SCAN puts the filled 5f levels of plutonium too high and the empty ones too low, so the real gap may be much wider than r²SCAN's, as it was by 1.5 to 2 eV in our tests of three dioxides.", "With spin–orbit coupling a gap in r²SCAN is usually too narrow, so it needn't be nearer the real one than the gap without.", "r²SCAN can choose the wrong magnetic order, or give one to a crystal that really has none."], "caution": "Some of these results are doubtful; see the notes after them.", "structure": {"cell": {"a": 12.698, "b": 5.694, "c": 7.124, "beta": 103.98}, "sites": [["Ba", "4i", 0.3366, 0, 0.2892], ["Pu", "2a", 0, 0, 0], ["As", "4i", 0.3502, 0, 0.7757], ["O", "4i", 0.0103, 0, 0.7597], ["O", "4i", 0.2296, 0, 0.6168], ["O", "4i", 0.4519, 0, 0.6659], ["O", "8j", 0.1408, 0.2654, 0.0697]], "relaxed_in": "r²SCAN", "starting_structure": "a guess, made by putting other elements into another crystal's structure, and relaxing or resizing it with learned potentials"}, "values": {"electron_mass_mₑ": 9.8, "electron_masses_by_direction_mₑ": {"along b": 3.3, "at 5° from the normal to the ab plane": "over 50", "at 5° from a": "over 50"}, "electron_density_of_states_mass_mₑ": 11, "effective_density_of_conduction_states_at_300_K_per_cm3": 9.1e+20, "conduction_bottom_at": "zone-boundary point k = (0.5, 0.5, −0.5)", "distance_to_the_next_conduction_band_of_its_spin_eV": 0.03, "distance_to_the_conduction_bottom_of_the_other_spin_eV": 0.31, "hole_mass_mₑ": 7.0, "hole_masses_by_direction_mₑ": {"along b": 2.8, "at 23° from [101]": 15, "at 9° from [10−1]": "over 50"}, "hole_density_of_states_mass_mₑ": 5.5, "effective_density_of_valence_states_at_300_K_per_cm3": 3.2e+20, "valence_top_at": "zone-boundary point k = (1, 0, −0.5)", "distance_to_the_next_valence_band_of_its_spin_eV": 0.13, "distance_to_the_valence_top_of_the_other_spin_eV": 0.4}, "ground_state": {"method": "r²SCAN", "program": "dft", "energy_above_hull_meV_per_atom": 0, "magnetic_order": "ferromagnetic", "kind_of_order_is_decided_in_this_method": false}, "notes_on_the_results": {"notes": ["Electrons, whose edge lies at the zone-boundary point k = (0.5, 0.5, −0.5): 3.29 mₑ along b, 2900 at 5° from the normal to the ab plane and over 6000 at 5° from a, with a harmonic mean of 9.84. Their density-of-states mass, that of one band with both spins which would hold as many carriers as all their valleys do, is 10.9 mₑ. At the edge's own wavevector, the next band of its spin lies 0.18 eV higher. Among the states within 0.1 eV of the edge, that vertical distance falls to about 0.03 eV. The other spin's edge lies about 0.31 eV higher.", "Holes, whose edge lies at the zone-boundary point k = (1, 0, −0.5): 2.79 mₑ along b, 14.6 at 23° from [101] and 500 at 9° from [10−1], with a harmonic mean of 7.00. Their density-of-states mass, that of one band with both spins which would hold as many carriers as all their valleys do, is 5.47 mₑ. At the edge's own wavevector, the next band of its spin lies 0.31 eV lower. Among the states within 0.1 eV of the edge, that vertical distance falls to about 0.13 eV. The other spin's edge lies about 0.40 eV lower.", "HSE06 puts the valence top at Γ, so the holes' masses may differ from these.", "The gap of these bands, 1.70 eV, is well under HSE06's, 3.45, so their edges may be other states than the real ones, or have other shapes.", "The remaining notes are on the crystal's structure and ground state.", "The ground state's moments on plutonium are the spins alone, without the orbital moments that spin–orbit coupling brings. The real moments on plutonium, and their order, may be quite different, or they may vanish.", "The magnetic order is undecided, since the lowest states are too close to rank with confidence."], "on_the_method": {"known_error": "We have no test on magnets or on bands as narrow as its electrons' and holes', whose masses depend strongly on the functional, and whose real carriers often hop as small polarons."}}, "run_times": {"this_property": ["r²SCAN single point with band energies, 4 runs (15 atoms, 240 k-points, spin-polarised): from 54 s (bands at 72 k-points) to 76 s (bands at 320 k-points) on 16 vCPUs (AMD EPYC), summing to 4.4 min.", "BoltzTraP2, band interpolation and Boltzmann transport (15 atoms, 8 bands, 321 irreducible k-points): 5 s on 4 vCPUs (AMD EPYC).", "Together these used 71 vCPU-minutes."]}}